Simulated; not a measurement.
{"formula": "Fe2SbBr8", "space_group": "C2/m", "property": "relaxed structure and formation energy", "method": {"name": "r²SCAN+U+rVV10 (U = 2.5 eV on Fe)", "program": "dft", "known_error": "On oxides and halides with a U in our tests, it missed measured formation enthalpies by 0.03 eV per atom and volumes by 2% on average. Its competing phases and elements may have used any of our builds. Put on one zero, their energies agreed within 0.13 meV per atom in nine of ten, but about one magnetic run in fifty ended in another state."}, "notes": ["A learned potential took the relaxation's first steps, and DFT finished it. No distortion of lower symmetry was looked for, except any that an order of spins or orbitals brings, so the crystal may be unstable against one.", "The values with spin–orbit coupling rest on a further run, with no atom moved and the spins started along c. All the others leave it out.", "The hull is built from a list of measured and predicted phases of these elements, in the same method. Most of those were relaxed by a learned potential and then loosely by DFT, which in a few left the potential's cell as it was.", "The energies of the metals with a U, and of O₂, F₂ and Cl₂, each have a shift that is fitted to measured formation enthalpies.", "A label such as Br1 counts that element's sites, in the structure's order.", "Our list of phases has no other structure of this formula, so none was compared.", "Its gap is called direct or indirect in the zone of the magnetic cell, which is twice as large as the crystal's primitive cell and folds its bands.", "In our tests on five chlorides and bromides, the gap in r²SCAN with a U was up to 1.5 eV too narrow.", "r²SCAN+U+rVV10 can choose the wrong magnetic order, or give one to a crystal that really has none."], "caution": "Some of these results are doubtful; see the notes after them.", "structure": {"cell": {"a": 13.729, "b": 7.741, "c": 6.503, "beta": 91.9}, "sites": [["Fe", "4i", 0.1813, 0, 0.5966], ["Sb", "2a", 0, 0, 0], ["Br", "4i", 0.1774, 0, 0.221], ["Br", "4i", 0.3435, 0, 0.7124], ["Br", "8j", 0.083, 0.2355, 0.7426]], "relaxed_in": "r²SCAN+U+rVV10 (U = 2.5 eV on Fe)", "before_relaxation": {"source": "a calculated one from the Alexandria database", "space_group": "C2/m", "cell": {"a": 13.482, "b": 9.585, "c": 6.71, "beta": 96.1}, "sites": [["Fe", "4i", 0.1906, 0, 0.6329], ["Sb", "2a", 0, 0, 0], ["Br", "4i", 0.1797, 0, 0.272], ["Br", "4i", 0.3556, 0, 0.7603], ["Br", "8j", 0.0959, 0.1921, 0.7641]]}}, "values": {"formation_energy_eV_per_atom": -0.615, "energy_above_hull_meV_per_atom": 94, "band_gap_eV": 0.29, "gap_is_direct": false, "least_direct_gap_eV": 0.39, "density_g_per_cm3": 4.2, "volume_Å3_per_atom": 31.4, "magnetic_order": "antiferromagnetic", "kind_of_order_is_decided_in_this_method": true, "net_moment_μB_per_formula_unit": 0.0, "formation_energy_with_spin_orbit_eV_per_atom": -0.61, "band_gap_with_spin_orbit_eV": 0.29, "dimensions_of_bonding": 1, "is_polar": false, "nearest_neighbours_Å": {"Fe–Br": 2.33, "Sb–Br": 2.75}, "neighbours": {"Fe": "4 Br (1 at 2.33, 1 at 2.44 and 2 at 2.48 Å) [FeBr₄ tetrahedron, angles 95 to 114°]", "Sb": "6 Br (4 at 2.75 and 2 at 2.79 Å) [SbBr₆ octahedron, angles 83 to 97°]", "Br1": "1 Fe at 2.44 Å and 1 Sb at 2.79 Å (Fe–Br–Sb 120°)", "Br2": "1 Fe at 2.33 Å", "Br3": "1 Fe at 2.48 Å and 1 Sb at 2.75 Å (Fe–Br–Sb 89°)"}, "shortest_distances_of_other_pairs_Å": {"Fe–Sb": 3.68}, "lowest_mixture_of_other_formulas": [{"formula": "FeBr3", "space_group": "R-3", "share_of_atoms": 0.364, "formation_energy_eV_per_atom": -0.658, "structure_is_from": "the Materials Project"}, {"formula": "SbBr3", "space_group": "Pnma", "share_of_atoms": 0.364, "formation_energy_eV_per_atom": -0.663, "structure_is_from": "the Materials Project"}, {"formula": "FeBr2", "space_group": "P-3m1", "share_of_atoms": 0.273, "formation_energy_eV_per_atom": -0.838, "structure_is_from": "the Materials Project"}], "energy_above_that_mixture_meV_per_atom": 94}, "notes_on_the_results": {"notes": ["The crystal's relaxation moved far from the starting structure.", "Through its 4 Br, Fe shares an edge with 1 Sb, and a corner with 1 Sb. Through its 6 Br, Sb shares edges with 2 Fe, and corners with 2 Fe.", "The strongest bonds, judged by their lengths, form chains, and the shortest contact between those is Br–Br at 3.76 Å.", "The formation energy is relative to Fe's fitted energy, rhombohedral Sb and solid Br₂.", "Occupations of the d shells' natural orbitals, out of 1 for each spin, with U = 2.5 eV on Fe: Fe, majority 1.00 × 4, 0.99 and minority 0.80, 0.15, 0.13, 0.11, 0.06.", "The electrons with a U may settle in several states, and this is the lowest that a search found in this cell.", "Spin–orbit coupling changes the gap by at most a third, and on average narrows the direct gaps by under a third of the least one, so the bands are taken not to be inverted by it."]}, "run_times": {"relaxation_and_ground_state": ["The learned potential PET-OMat, first guess at the structure, which DFT may not use (11 atoms): 10 s on 4 vCPUs (AMD EPYC).", "r²SCAN+U+rVV10 single point, 8 runs: from 20 s (11 atoms, 32 k-points, light settings) to 40 s (11 atoms, 32 k-points, spin-polarised, light settings) on 4 vCPUs (Intel Xeon), summing to 3.8 min.", "r²SCAN+U+rVV10 single point, 20 runs (spin-polarised): from 8 s (11 atoms, 48 k-points, light settings) to 31 s (22 atoms, 24 k-points, light settings) on 16 vCPUs, summing to 5.4 min.", "r²SCAN+U+rVV10 search for the lowest filling of the orbitals, 2 runs (spin-polarised, light settings): 64 s (22 atoms, 4 k-points) and 2.1 min (11 atoms, 9 k-points) on 4 vCPUs (Intel Xeon).", "r²SCAN+U+rVV10 relaxation, 8 runs (spin-polarised): from 19 s (11 atoms, 120 k-points, 2 steps) to 58 s (22 atoms, 72 k-points, 2 steps) on 16 vCPUs, summing to 4.3 min.", "r²SCAN+U+rVV10 single point with band energies, 3 runs (22 atoms, spin-polarised): from 26 s (16 k-points, bands at 11 k-points) to 48 s (72 k-points, bands at 62 k-points) on 16 vCPUs, summing to 2.0 min.", "r²SCAN+U+rVV10+SOC single point with band energies, 2 runs (22 atoms, 16 k-points): 55 s (with a search for the band edges over many further k-points) and 74 s (bands at 11 k-points) on 16 vCPUs.", "Together these used 4.1 vCPU-hours."]}}